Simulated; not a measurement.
{"formula": "TmSI", "space_group": "Pmmn", "property": "effective masses", "method": {"name": "r²SCAN+rVV10 without spin–orbit coupling or phonons, as the bare bands' conductivity masses, averaged over each edge's carriers at 300 K", "program": "Our DFT code and BoltzTraP2 26.3.1", "known_error": "We have no test with 4f electrons in the core, and in our tests against HSE06 with spin–orbit coupling, r²SCAN's mean masses were 8% off for the electrons of 12 semiconductors and 13% off for the holes of nine, which were mostly too light."}, "notes": ["The layers lie in the ab plane.", "A carrier's mass is the harmonic mean over directions.", "The distance to the next band is the least at one k-point, among the states within 0.1 eV of the edge.", "Spin–orbit coupling on its heavy atoms can change the masses markedly.", "Real 4f levels, which are left out, can lie within the gap, and then take the place of a band edge.", "The remaining notes are on the crystal's structure and ground state.", "Tm is calculated as trivalent, with its 4f electrons held in the core, so their moment and levels are left out. Its PAW file is pslibrary's, regenerated with an added f projector that was set by agreement with VASP.", "Tm's empty 4f level may really lie below the conduction band, and narrow the gap.", "The gap in r²SCAN+rVV10 is usually too narrow, unless a real 4f level lies inside it.", "With spin–orbit coupling a gap in r²SCAN+rVV10 is usually too narrow, so it needn't be nearer the real one than the gap without.", "The ground state's values with spin–orbit coupling are our DFT code's without it, plus the changes that VASP finds in r²SCAN, since our DFT code can't add it with our PAW files that hold 4f electrons in the core."], "caution": "The crystal's structure or ground state is in some doubt; see the notes after the results.", "values": {"electron_mass_mₑ": 0.81, "electron_masses_by_direction_mₑ": {"along a": 0.42, "along b": 1.2, "along c": 1.9}, "electron_mass_within_layers_mₑ": 0.63, "electron_density_of_states_mass_mₑ": 1.1, "effective_density_of_conduction_states_at_300_K_per_cm3": 2.7e+19, "conduction_bottom_at": "Γ", "distance_to_the_next_conduction_band_eV": 0.23, "hole_mass_mₑ": 0.77, "hole_masses_by_direction_mₑ": {"along a": 0.51, "along c": 0.86, "along b": 1.2}, "hole_mass_within_layers_mₑ": 0.73, "hole_density_of_states_mass_mₑ": 1.3, "effective_density_of_valence_states_at_300_K_per_cm3": 3.7e+19, "valence_top_at": "Γ", "distance_to_the_next_valence_band_eV": 0.0}, "structure": {"origin_choice": 2, "cell": {"a": 4.086, "b": 5.262, "c": 9.104}, "sites": [["Tm", "2a", 0.25, 0.25, 0.1192], ["S", "2b", 0.25, 0.75, 0.0734], ["I", "2b", 0.25, 0.75, 0.6419]], "relaxed_in": "r²SCAN+rVV10", "starting_structure": "a calculated one from the Alexandria database"}, "ground_state": {"method": "r²SCAN+rVV10", "program": "our DFT code", "energy_above_hull_meV_per_atom": 0, "magnetic_order_without_4f_moments": "none"}, "notes_on_the_results": {"notes": ["The remaining notes are on the crystal's structure and ground state.", "Learned potentials relaxed some other structures of this formula and put them higher, and DFT didn't calculate them, so one may still be lower.", "The ground state's band edges weren't searched for again with spin–orbit coupling, so its gap with that may be too wide."]}, "run_times": {"this_property": ["Our DFT code, r²SCAN+rVV10 single point with band energies (6 atoms, 48 k-points, bands at 60 k-points): 21 s on 4 vCPUs (Intel Xeon).", "Our DFT code, r²SCAN+rVV10 single point with band energies, 5 runs (6 atoms, 48 k-points): from 3 s (bands at 169 k-points) to 11 s (bands at 320 k-points) on 16 vCPUs, summing to 34 s.", "BoltzTraP2, band interpolation and Boltzmann transport (6 atoms, 6 bands, 724 irreducible k-points): 23 s on 4 vCPUs (Intel Xeon).", "Together these used 12 vCPU-minutes."]}}